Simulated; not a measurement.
{"formula": "MgAg8Sn2", "space_group": "Immm", "property": "Bader charges", "method": {"name": "r²SCAN, with Bader's analysis of the density", "program": "our DFT code", "known_error": "In our tests on over 100 crystals, our DFT code's and VASP's mean charges of an element differed by 0.01 e in the median, and by about 0.3 e at most, in perchlorates, where our DFT code's match a calculation with all the electrons."}, "notes": ["Sites are numbered by element in the order of the structure's list, and are given only where an element's atoms differ by 0.05 e or more.", "A Bader charge is not an oxidation state: in a salt it's usually smaller, and in an alloy it also counts how the atoms share the space.", "Our own script averages the atoms' charges, and gives any maximum of the density on a bond between two like atoms of a non-metal or metalloid to those atoms.", "Electrons between the atoms, as in an electride, count as an atom's unless the density has a maximum there.", "The values leave out spin–orbit coupling.", "The remaining notes are on the crystal's structure and ground state.", "r²SCAN puts grey tin, the reference for Sn, about 0.1 eV per atom too far below white tin, the metal (against the real difference in Mehl et al., arXiv:2010.07168). So a metal's formation energy can be about 0.1 eV too high for each Sn atom, as our fit to measured intermetallics also finds, with a wide scatter. That changes its energy above the hull only where elemental Sn is a competing phase."], "values": {"mean_charges_e": {"Mg": 1.58, "Ag": -0.27, "Sn": 0.3}, "charges_of_unlike_sites_e": {"Ag1": -0.35, "Ag2": -0.33, "Ag3": -0.2}, "mean_basin_volumes_Å3": {"Mg": 6.1, "Ag": 20.0, "Sn": 23.4}}, "structure": {"cell": {"a": 4.164, "b": 8.62, "c": 11.845}, "sites": [["Mg", "2a", 0, 0, 0], ["Ag", "4h", 0, 0.2626, 0.5], ["Ag", "4j", 0.5, 0, 0.1706], ["Ag", "8l", 0, 0.2502, 0.1633], ["Sn", "4i", 0, 0, 0.3488]], "relaxed_in": "r²SCAN", "starting_structure": "a calculated one from the Alexandria database"}, "ground_state": {"method": "r²SCAN", "program": "our DFT code", "energy_above_hull_meV_per_atom": 58, "magnetic_order": "none"}, "notes_on_the_results": {"notes": ["The remaining notes are on the crystal's structure and ground state.", "Another structure of this formula, one from Alexandria in space group C2/m, lies 16 meV per atom below the crystal."]}, "run_times": {"this_property": ["Our DFT code, r²SCAN single point with Bader charges (11 atoms, 432 k-points): 39 s on 4 vCPUs (Intel Xeon)."]}}